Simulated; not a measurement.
{"formula": "P4ON6", "space_group": "Pnnm", "property": "point defect", "of": {"defect": "interstitial Cu"}, "method": {"name": "r²SCAN supercell at one k-point, searched from several starting structures in PBEsol, relaxed in VASP, given its energies by single points in our DFT code, corrected for its size, and set against HSE06's band edges", "program": "VASP 6.6.1 for the supercells' structures, with our DFT code for their energies, our DFT code for the band edges and the permittivity, and pydefect 0.10.1 for the correction", "known_error": "Twenty-nine levels of Ti to Cu, nearly all in tetrahedral semiconductors, were 0.2 eV from measured ones on average, but both in gaps of over 3.5 eV were 0.8 too high; formation energies were 0.5 eV off for Schottky and Frenkel pairs, nearly all in halides, and a like calculation of neutral oxygen vacancies was 0.8 eV off. All those tests but the oxygen vacancies' had VASP's energies for the supercells, and not our DFT code's. The cells weren't relaxed again in our DFT code, which would usually change the energies only slightly."}, "notes": ["Charges from +3 to −3 were calculated, in a supercell of 88 atoms whose images lie 11.5 Å apart. There, at one mean-value k-point, away from Γ, VASP relaxed 26 defect structures with PBEsol, and then, with r²SCAN, the best at each charge that the defect held. A relaxation stops, often at its first step in the second functional, once it is predicted to gain under 4 meV more in the first or 8 meV in the second, and that gain is counted. One that runs out of steps may have up to 50 meV left. The size correction (after Kumagai and Oba) uses a static permittivity of 6.0 to 7.6 by axis.", "A charge more negative than −1 would be unusual for this defect, and isn't counted. Its last electrons may be trapped on the host's atoms beside it. Whether a charge more negative than −1 is stable isn't known, since that turns on an energy that this method can't give.", "The remaining notes are on the crystal's structure and ground state.", "The gap in r²SCAN is typically 20 to 30% too narrow, by our tests."], "caution": "Some of these results are doubtful; see the notes after them.", "structure": {"cell": {"a": 6.115, "b": 6.859, "c": 6.839}, "sites": [["P", "4e", 0, 0, 0.1859], ["P", "4g", 0.2057, 0.36, 0], ["O", "2c", 0, 0.5, 0], ["N", "4g", 0.1021, 0.137, 0], ["N", "8h", 0.1754, 0.8795, 0.2986]], "relaxed_in": "r²SCAN", "starting_structure": "a calculated one from the Materials Project"}, "values": {"host_band_gap_eV": 6.02, "stable_charges": [2, 1, -1], "further_charges_may_be_stable": true, "transition_levels": [{"charges": "+2/+1", "above_valence_band_eV": 0.63, "below_conduction_band_eV": 5.38}, {"charges": "+1/-1", "above_valence_band_eV": 3.5, "below_conduction_band_eV": 2.52}], "formation_energy_with_fermi_level_at_valence_band_top_eV": {"+2": -0.81, "+1": -0.17, "0": 4.3, "-1": 6.82}, "formation_energy_with_fermi_level_in_mid_gap_eV": 2.84, "growth_for_these_energies": {"chemical_potentials_from_elements_at_0_K_eV": {"Cu": -0.9}, "in_equilibrium_with": ["elemental P", "solid PON from the Materials Project", "solid CuP₁₀ from the Materials Project"]}, "unpaired_electrons": {"+2": 1, "+1": 0, "-1": 0}}, "ground_state": {"method": "r²SCAN", "program": "our DFT code", "energy_above_hull_meV_per_atom": 0, "magnetic_order": "none"}, "notes_on_the_results": {"notes": ["Aligned by the mean electrostatic potential, HSE06's valence-band top lies 0.65 eV below r²SCAN's, and its conduction-band bottom 0.26 eV above r²SCAN's, whose gap is 5.11 eV with the supercell's settings. Unless it is said below, a deep level stays put while those edges move, so its depth changes by that edge's shift.", "The formation energies and levels are from single points in our DFT code with r²SCAN, at the same k-point, on the structures that VASP relaxed: the perfect cell's and the defect's at charges of +2, +1, 0, −1, −2 and −3. The elements' energies are our DFT code's too, as the chemical potentials are. The structures, the spins, the orbitals that decide which states count and the relaxation that follows a capture are VASP's. So are r²SCAN's own gap and band edges above, and the energy by which the perfect crystal traps a carrier, which therefore compares only roughly with the energies here. Any other structure's energy is VASP's, plus the two codes' difference at the nearest of those charges.", "The level (+1/−1) takes more than one electron at once (negative U), and there the charge 0 lies 0.97 eV higher.", "At a charge of +1, it has 3 N at 2.00 to 2.14 Å. At a charge of +2, with one unpaired electron and 56% of the atoms' spin on one Cu, it has 3 N at 1.97 to 2.01 Å. At a charge of −1, it has 1 N at 1.95 Å and 1 P at 2.11 Å, and one P atom has moved 0.9 Å towards it. At a charge of −3, it has 2 P at 2.15 Å and 1 N at 2.18 Å, and 2 P atoms have moved 0.8 to 0.9 Å towards it.", "By these energies the crystal can't form from N₂ and O₂ at 1000 K and 1 bar (−1.03 eV for N and −1.10 eV for O), so the growth that needs the least of those gases is taken, whether or not it is the best. From its element at 0 K, whatever else that would form, it costs 0.90 eV less.", "The following capture's numbers are only for information, and aren't settled, since the energy of one of its two charges isn't. At a charge of −3 the defect can capture a hole from the valence-band top, which frees 4.33 eV. The atoms then move, by 4.4 amu^½ Å in mass-weighted distance, and give 0.92 eV to phonons, so the emission peaks at 3.41 eV. Of that relaxation, 0.28 eV is the correction for the cell's size, mostly for the ions' polarisation beyond it. The motion and its forces are only those within the cell. By the forces that set off that motion, the phonons' mean energy is 76 meV, and so the Huang–Rhys factor is 12. That makes the band 0.62 eV wide at half its height in the cold, and 0.66 eV at 300 K. The two states' parabolas cross 3.1 eV up, which is the classical barrier to capture without light. Any error in HSE06's gap passes into these energies. This capture is at the level (−2/−3), 4.33 eV above the valence-band top and 1.69 eV below the conduction-band bottom. That isn't among the levels above, since the state at a charge of −2 misses being stable by 0.16 eV where it comes nearest. In that state, with one unpaired electron and 60% of the atoms' spin on one Cu and two P, it has 2 P at 2.24 to 2.27 Å and 3 N at 2.25 to 2.50 Å, and 2 P atoms have moved 0.8 Å towards it.", "Where Cu has a partly filled d or f shell, its levels are less sure, since r²SCAN misplaces such a shell. At charges of −1, −2 and −3, besides the usual starting structures, six of the structures began with this Cu in the void that it takes at a charge of +1, and two in other voids that were used for the positive charges. At least one such run didn't settle, or rearranged the whole cell, and is left out. In PBEsol and r²SCAN together, no such starting structure gave a clearly lower state that holds its charge. At −1, r²SCAN relaxed more than one structure, and the first was kept unless another lay over 0.05 eV lower, both with and without the size correction.", "These numbers aren't settled, and are only for information. With the Fermi level at the valence-band top, the formation energy came out at 11.48 eV at a charge of −2 and 15.81 eV at −3. Counted from the valence-band top, the runs put the level (−1/−3) at 4.49 eV.", "With the Fermi level less than 0.40 eV above the valence-band top its energy is below zero, so it would form until it had pushed the Fermi level back.", "The level (+2/+1) lies inside r²SCAN's own valence band, and would leave the gap if it moved with that edge to HSE06's. By this method, the last hole at a charge of +2 is bound hardly more deeply, if at all, than one that traps itself in the perfect crystal, which gains 0.50 eV with its self-interaction avoided. So it may belong or pass to the host, and that charge may not be stable. Each charge's spin was chosen at a k-point that splits degenerate levels, and in PBEsol unless another came close there, so a higher one may be the true one. Only its likeliest places were calculated, so a lower one may have been missed. Only the nearest neighbours are listed, so longer bonds may be left out. HSE06 often makes so wide a gap too narrow, by a few tenths of an eV or, in the widest, by over 2 eV, so levels may lie further from one edge or both than is given, and one just inside the true gap may be missed. The edges' error also passes into the formation energies of charged states, and of those with a shallow or localised carrier."]}, "run_times": {"this_property": ["Our DFT code, r²SCAN single point, 8 runs: from 8 s (22 atoms, 36 k-points) to 44 s (89 atoms, 1 k-point, spin-polarised, charged cell) on 4 vCPUs, summing to 3.8 min.", "Our DFT code, HSE06 single point with band energies (22 atoms, 3×3×3 k-mesh, bands at 7 k-points): 84 s on 16 vCPUs (AMD EPYC).", "Our DFT code, r²SCAN single point with band energies (22 atoms, 90 k-points, bands at 4 k-points): 13 s on 4 vCPUs (AMD EPYC).", "Our DFT code, r²SCAN DFPT Γ-point phonons, permittivity and Born charges with their ground state (22 atoms, 36 k-points, further k-points of its own for the field's response): 30 s on 16 vCPUs (AMD EPYC).", "pydefect, finite-size charge corrections, 34 runs: 2 to 4 s each on 4 vCPUs, summing to 77 s.", "Its runs, timed or not, include those on the perfect crystal, and any on an element, but not those behind its hull of competing phases."]}}